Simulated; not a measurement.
{"property": "adsorption energy", "adsorbate": "SiH2(NEt2)2", "adsorbate_name": "bis(diethylamino)silane", "adsorbate_formula": "C8H22N2Si", "surface": "bare β-Ga₂O₃(010)", "series": ["Adsorption of the disubstituted silanes, SiH2X2, on bare β-Ga₂O₃(010), changing the group X", "Adsorption of SiH2(NEt2)2 on bare oxides, changing the oxide", "Adsorption of SiH2(NEt2)2 on β-Ga₂O₃(010), changing how the surface is ended"], "definition": "The energy of the slab with one adsorbate, less those of the relaxed clean slab and the free adsorbate, so that a negative one means binding. It has no zero-point, thermal or spin–orbit term.", "method": "Plane-wave PAW DFT, with a dipole correction and Gaussian smearing of 0.01 eV, extrapolated to none. r²SCAN+rVV10 relaxed the slabs at a cutoff of 570 eV with the Γ point. rev-vdW-DF2, RPBE-D3, HSE06-D3 and ωB97M-V are self-consistent single points on those structures, at 510 eV (570 for ωB97M-V). D3 is the dftd3 library's, with zero damping for RPBE and Becke–Johnson damping for HSE06. The free adsorbate is in a box, at Γ, relaxed from a conformer that the learned potential OrbMol chose. The DFT code's cutoffs are the middle of a smooth edge, and its single points have its search for lower electronic states. The slab's runs have no spin, and that with the adsorbate was tested for a magnetic state.", "slab": "The slab was cut from the bulk crystal, with 6 planes, of which the lowest 2 are held. Its back is bare and relaxed. Its pattern was then repeated in a wider cell. Its cell has 72 Ga and 108 O, and one adsorbate on one side, which is 0.49 per nm².", "search": "The learned potential PET-MAD with D3 and another learned potential proposed poses from 240 starts and 48 further moves. DFT took a few steps in 13 trials, and went on to relax 5. The search was for the whole molecule, and didn't look for its reactions, whose products may lie much lower. Starts were put in contact, so a barrier may lie between the gas and a structure here.", "known_errors": "Against 25 measured energies of small molecules on bare MgO, TiO₂ and ZnO, r²SCAN+rVV10 passed our check. It missed them by 0.12 eV on average (20% of their mean), always binding too strongly, and changes between like cases by 0.08 eV (23%). The other methods' errors in the energies were 9% in rev-vdW-DF2, 17% in RPBE-D3, 24% in HSE06-D3 and 19% in ωB97M-V. None of those adsorbates had Si, so this case counts as unchecked. In 76 adsorptions of molecules on silicon and, less often, its oxide and nitride, mostly weak ones, the mean differences from our values corrected to CCSD(T) were 8% (0.05 eV) for r²SCAN+rVV10, 10% for rev-vdW-DF2, 12% for ωB97M-V, 15% for RPBE-D3 and 17% for HSE06-D3. In 70 random cases, two searches that were at least as thorough as this one differed by over 0.05 eV in five (by up to 1.2 eV, or about 50%), and in a sixth only one of them found a minimum with the molecule whole. So a lower structure is missed in a few per cent or more. In 25 cases, 1.3 to 2 times the area moved the energy by 0.02 eV on average (1%), and 0.19 at most. In 27 cases on nine crystalline faces, a slab half as thick again moved it by 0.01 eV on average (1%) and 0.08 at most, but on rutile TiO₂(110) the thickness moved it by up to 0.3 eV (12%).", "notes": ["The energies here count from a higher, metastable form."], "doubts": ["Some of these results are doubtful; see the notes after them."], "adsorption_energy_eV": {"r²SCAN+rVV10": -3.07, "rev-vdW-DF2": -2.58, "RPBE-D3": -2.38, "HSE06-D3": -3.05, "ωB97M-V": -3.09}, "agreement": "The 5 functionals agree on the sign. They span 0.71 eV, or 23% of r²SCAN+rVV10's value.", "lower_product_from_another_start": {"about": "So in r²SCAN+rVV10 the whole adsorbate is at best metastable. The barrier to this wasn't calculated and may be high, and other products may lie lower.", "binding": "It is split into C8H21N2Si (bonded to the surface's Ga and O) and H (bonded to the surface's Ga). Within the adsorbate 1 Si–H bond opened.", "energy_from_the_same_zero_eV": {"r²SCAN+rVV10": -3.89, "rev-vdW-DF2": -3.39, "RPBE-D3": -3.21, "HSE06-D3": -3.89, "ωB97M-V": -4.04}}, "in_r²SCAN+rVV10": {"geometry": {"about": "A bond here is a distance within 0.4 Å of the sum of two covalent radii, or 0.3 Å with H.", "binding": "Its Si is bonded to 2 O of the surface; 1 of its N is bonded to 1 Ga of the surface; 1 of its H is bonded to 1 Ga of the surface.", "bonds_to_the_surface": {"adsorbate Si (which had bonds to 2 H and 2 N) to surface O (which had bonds to 2 Ga)": {"ang": [1.75], "bond_index_ICOBI": [0.57]}, "adsorbate N (which had bonds to 2 C and 1 Si) to surface Ga (which had bonds to 3 O)": {"ang": [2.0], "bond_index_ICOBI": [0.62]}, "adsorbate H (which had bonds to 1 Si) to surface Ga (which had bonds to 3 O)": {"ang": [1.65], "bond_index_ICOBI": [0.5]}, "adsorbate Si (which had bonds to 2 H and 2 N) to surface O (which had bonds to 3 Ga)": {"ang": [2.16], "bond_index_ICOBI": [0.27]}}, "height_of_its_lowest_Si_over_the_outermost_O_ang": 1.4, "its_most_changed_bonds_free_and_adsorbed_ang": {"Si–N": [[1.711, 1.998], [1.713, 1.757]], "Si–H": [[1.489, 1.767], [1.491, 1.482]], "C–N": [[1.455, 1.501], [1.458, 1.49], [1.457, 1.465], [1.455, 1.451]]}, "angles_free_and_adsorbed_deg": {"at its bonded N": [[115.8, 119.7, 124.4], [108.4, 113.1, 114.4]]}, "largest_move_in_the_slab_but_for_H_ang": {"Ga": 0.45}, "shortest_distance_to_its_periodic_images_ang": 7.01}, "parts_of_the_energy_eV": {"straining_the_slab": 1.64, "straining_the_adsorbate": 3.25, "joining_the_two_in_those_shapes": -7.96}, "rVV10's_term_within_the_whole_eV": -0.85, "bader_charges_e": {"net_on_the_adsorbate's_atoms": 0.54, "at_its_closest_bonds_before_and_after": {"surface O (which had bonds to 2 Ga)": [-1.24, -1.47], "adsorbate N (which had bonds to 2 C and 1 Si)": [-1.55, -1.34], "adsorbate H (which had bonds to 1 Si)": [-0.71, -0.56], "surface Ga (which had bonds to 3 O)": [1.85, 1.86]}}, "dipole_of_the_free_adsorbate_debye": 1.08, "shift_of_the_vacuum_level_on_adsorption_eV": -0.87, "other_relaxed_structures": [{"binding": "Its Si is bonded to 1 O of the surface; 2 of its N are each bonded to 1 Ga of the surface.", "closest_bonds": ["adsorbate Si (which had bonds to 2 H and 2 N) to surface O (which had bonds to 2 Ga), 1.71 Å", "adsorbate N (which had bonds to 2 C and 1 Si) to surface Ga (which had bonds to 4 O), 1.93 Å"], "energy_from_the_same_zero_eV": -2.74}], "structure": {"about": "In Å, from the slab's nearest atom, with z along the outward normal.", "cell_ang": [[14.71, 0.0, 0.0], [-4.411, 14.015, 0.0], [0.0, 0.0, 32.0]], "adsorbate": ["Si 2.56 -1.43 1.54", "H 0.98 -0.78 1.08", "H 3.77 -2.22 1.86", "C 2.51 2.64 3.08", "C 2.09 1.21 2.76", "N 3.14 0.42 2.05", "C 4.38 0.43 2.88", "C 5.54 -0.46 2.41", "H 1.62 3.22 3.35", "H 3.23 2.71 3.90", "H 2.94 3.13 2.20", "H 1.83 0.67 3.67", "H 1.22 1.26 2.11", "H 4.73 1.46 2.93", "H 4.09 0.14 3.90", "H 5.42 -0.82 1.39", "H 5.63 -1.37 3.00", "H 6.49 0.08 2.50", "C -0.66 -2.81 2.31", "C 0.19 -1.84 3.13", "N 1.63 -1.95 2.93", "C 2.30 -2.78 3.93", "C 2.00 -4.27 3.86", "H -0.29 -3.84 2.38", "H -0.74 -2.45 1.26", "H -1.71 -2.81 2.60", "H -0.16 -0.82 2.93", "H -0.02 -2.02 4.19", "H 3.38 -2.63 3.83", "H 2.04 -2.40 4.93", "H 0.95 -4.49 4.08", "H 2.23 -4.67 2.87", "H 2.60 -4.81 4.60"], "nearest_atoms_of_the_slab": ["Ga 0.00 0.00 0.00", "O 3.13 -0.89 -0.02", "Ga 3.55 0.93 0.16", "Ga 0.27 -3.78 -0.02", "O 1.96 -3.10 0.31", "O 0.18 1.76 0.12", "Ga 6.73 0.38 -0.26", "O -1.77 -0.52 0.05", "O 0.82 -0.71 -1.52", "O -3.12 -2.84 0.17", "O -0.66 -2.92 -1.35", "O 1.54 4.14 0.16", "O 5.28 1.53 0.05", "O -0.17 -5.45 0.18", "O 6.56 -3.04 0.14", "Ga 3.36 -4.26 -0.23", "O 8.17 -0.58 0.15", "O 5.83 -0.60 -1.60", "Ga 3.10 4.93 -0.25", "Ga -2.38 -1.94 -1.29", "Ga 2.47 -1.66 -1.59", "Ga 5.75 -2.42 -1.36", "O 3.96 -3.00 -1.54", "O 2.67 1.68 -1.30", "O 4.78 -5.26 0.15", "Ga 0.95 2.63 -1.28", "Ga -3.71 -4.42 -0.22"]}}, "orbital_levels_from_the_vacuum_eV": {"about": "A thin slab's edges differ from a thick crystal's, and may be those of either face. An empty level within 1.2 eV of the vacuum is left out.", "r²SCAN+rVV10": {"clean_slab_over_the_whole_zone": {"highest_filled": -6.42, "lowest_empty": -4.49}, "free_adsorbate": {"highest_filled": -4.99}, "with_the_adsorbate_on_the_mesh": {"highest_filled": -5.26, "lowest_empty": -3.55, "shares_of_those_on_the_adsorbate": [0.95, 0.02]}}, "HSE06": {"clean_slab_over_the_whole_zone": {"highest_filled": -7.19, "lowest_empty": -4.09}, "free_adsorbate": {"highest_filled": -5.65}, "with_the_adsorbate_on_the_mesh": {"highest_filled": -5.9, "lowest_empty": -3.18, "shares_of_those_on_the_adsorbate": [0.95, 0.02]}}}, "notes_on_the_results": {"doubts": ["It counts as whole, but has 1 Si–H bond stretched by over 18%, and so has gone part of the way to a reaction."]}, "runs_below": "They are those on the slab with its adsorbate, and any that ran out of memory. The references' had like inputs, and are left out with their warnings. The first steps were stopped after six on purpose, which the DFT code can call a failure.", "run_times": ["relaxations with a learned potential, and not DFT (213 atoms): 61 s on one shared H100.", "search for poses with the learned potential PET-MAD-S 1.6.0 and D3 (213 atoms): 3,524 s on 16 vCPUs (AMD EPYC).", "r²SCAN+rVV10 first steps from several poses in the DFT code, 4 runs (213 atoms): 620 to 2,286 s each on 8 vCPUs (AMD EPYC, Intel Xeon).", "r²SCAN+rVV10 relaxation, 5 runs (213 atoms): 296 to 3,791 s each on 8 vCPUs (AMD EPYC, Intel Xeon).", "r²SCAN+rVV10 single point, 3 runs (213 atoms): 262 to 809 s each on 16 vCPUs (AMD EPYC, Intel Xeon).", "rev-vdW-DF2 and RPBE single points, 2 runs (213 atoms): 188 to 237 s each on 8 vCPUs (Intel Xeon).", "HSE06 single point, 2 runs (213 atoms): 1,388 to 1,850 s each on 16 vCPUs (Intel Xeon).", "run in the DFT code that needed more memory: 2,442 s on 16 vCPUs (Intel Xeon).", "ωB97M-V single point (213 atoms): 2,863 s on 32 vCPUs (Intel Xeon).", "ωB97M-V single point (213 atoms): 2,387 s on 16 vCPUs (AMD EPYC)."]}